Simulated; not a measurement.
{"formula": "Ti4WCo5", "space_group": "P4/mmm", "property": "relaxed structure and formation energy", "method": {"name": "r²SCAN", "program": "dft", "known_error": "On magnetic metals in our tests, it missed measured formation enthalpies by 0.08 eV per atom and volumes by 2% on average. Its competing phases and elements may have used any of our builds. Put on one zero, their energies agreed within 0.13 meV per atom in nine of ten, but about one magnetic run in fifty ended in another state."}, "notes": ["A learned potential took the relaxation's first steps, and DFT finished it. No distortion of lower symmetry was looked for, except any that an order of spins or orbitals brings, so the crystal may be unstable against one.", "The values with spin–orbit coupling rest on a further run, with no atom moved and the spins started along c. All the others leave it out.", "The hull is built from a list of measured and predicted phases of these elements, in the same method. Most of those were relaxed by a learned potential and then loosely by DFT, which in a few left the potential's cell as it was.", "In our tests the cohesive energies of 22 transition metals missed by 0.4 eV per atom on average, and a compound carries its elements' errors in proportion.", "The states at the Fermi level are averaged over about 0.1 eV.", "A label such as Ti1 counts that element's sites, in the structure's order.", "The formation energy is relative to ω-Ti (lower in r²SCAN than its usual form), bcc W and ferromagnetic fcc Co (lower in r²SCAN than its usual form).", "Our list of phases has no other structure of this formula, so none was compared.", "r²SCAN puts the magnetic metals Cr, Fe and Co too low in energy beside many of their compounds, so one that has been made can seem unstable, most of all where that element is among its competing phases. In our tests, the formation energies of CoSb, Co₂P, Zr₂Co, HfCo₂, FeGe, FeSi and Cr₃Si lay about 0.1 to 0.2 eV per atom above measured ones, but those of Pt's alloys with Cr or Fe (CrPt₃, FePt, FePt₃ and Fe₃Pt) lay about as far below.", "r²SCAN can give a metal moments that are too large, or that the real one lacks, and can choose the wrong order."], "values": {"formation_energy_eV_per_atom": -0.29, "energy_above_hull_meV_per_atom": 37, "cohesive_energy_eV_per_atom": 5.32, "band_gap_eV": 0.0, "states_at_fermi_level_per_eV_per_atom": 0.54, "unenhanced_sommerfeld_coefficient_mJ_per_K2_per_mol_of_atoms": 1.27, "density_g_per_cm3": 8.32, "volume_Å3_per_atom": 13.38, "magnetic_order": "ferromagnetic", "kind_of_order_is_decided_in_this_method": true, "net_moment_μB_per_formula_unit": 6.15, "formation_energy_with_spin_orbit_eV_per_atom": -0.287, "band_gap_with_spin_orbit_eV": 0.0, "states_at_fermi_level_with_spin_orbit_per_eV_per_atom": 0.54, "dimensions_of_bonding": 3, "is_polar": false, "nearest_neighbours_Å": {"Ti–Co": 2.57, "W–Co": 2.59}, "neighbours": {"Ti1": "8 Co (4 at 2.57 and 4 at 2.60 Å), 5 Ti (1 at 2.97 and 4 at 2.99 Å) and 1 W at 3.00 Å", "Ti2": "8 Co (4 at 2.59 and 4 at 2.60 Å) and 6 Ti (1 at 2.97, 1 at 2.98 and 4 at 2.99 Å)", "W": "8 Co at 2.59 Å, 4 W at 2.99 Å and 2 Ti at 3.00 Å", "Co1": "8 Ti at 2.59 Å and 6 Co (4 at 2.99 and 2 at 3.00 Å)", "Co2": "4 W at 2.59 Å, 4 Ti at 2.60 Å and 6 Co (1 at 2.97 and 5 at 2.99 Å)", "Co3": "8 Ti (4 at 2.57 and 4 at 2.60 Å) and 6 Co (1 at 2.97, 4 at 2.99 and 1 at 3.00 Å)"}, "lowest_mixture_of_other_formulas": [{"formula": "TiCo", "space_group": "Pm-3m", "share_of_atoms": 0.8, "formation_energy_eV_per_atom": -0.408, "structure_is_from": "the Materials Project"}, {"formula": "Co", "share_of_atoms": 0.1}, {"formula": "W", "share_of_atoms": 0.1}], "energy_above_that_mixture_meV_per_atom": 37}, "structure": {"cell": {"a": 2.993, "c": 14.928}, "sites": [["Ti", "2g", 0, 0, 0.2008], ["Ti", "2g", 0, 0, 0.4001], ["W", "1a", 0, 0, 0], ["Co", "1d", 0.5, 0.5, 0.5], ["Co", "2h", 0.5, 0.5, 0.1002], ["Co", "2h", 0.5, 0.5, 0.299]], "relaxed_in": "r²SCAN", "before_relaxation": {"source": "a calculated one from the Alexandria database", "space_group": "P4/mmm", "cell": {"a": 2.858, "c": 16.009}, "sites": [["Ti", "2g", 0, 0, 0.2043], ["Ti", "2g", 0, 0, 0.4014], ["W", "1a", 0, 0, 0], ["Co", "1d", 0.5, 0.5, 0.5], ["Co", "2h", 0.5, 0.5, 0.1091], ["Co", "2h", 0.5, 0.5, 0.2999]]}}, "run_times": {"relaxation_and_ground_state": ["The learned potential PET-OMat, first guess at the structure, which DFT may not use (10 atoms): 9 s on 4 vCPUs (AMD EPYC).", "r²SCAN single point, 13 runs (10 atoms): from 7 s (64 k-points, spin-polarised) to 27 s (676 k-points, spin-polarised) on 4 vCPUs (AMD EPYC), summing to 3.2 min.", "r²SCAN single point, 21 runs (spin-polarised, light settings): from 9 s (20 atoms, 196 k-points) to 40 s (40 atoms, 128 k-points) on 16 vCPUs, summing to 5.8 min.", "r²SCAN relaxation, 3 runs (spin-polarised): from 12 s (10 atoms, 324 k-points, 5 steps) to 39 s (20 atoms, 140 k-points, 6 steps) on 16 vCPUs (AMD EPYC), summing to 67 s.", "r²SCAN single point with band energies (10 atoms, 676 k-points, bands at 169 k-points, spin-polarised): 13 s on 16 vCPUs (AMD EPYC).", "r²SCAN single point with density of states (10 atoms, 162 k-points, 1,296-point k-mesh for the density of states, spin-polarised): 8 s on 16 vCPUs (AMD EPYC).", "r²SCAN+SOC single point with density of states (10 atoms, 162 k-points, 1,296-point k-mesh for the density of states): 52 s on 16 vCPUs (Intel Xeon).", "Together these used 2.4 vCPU-hours."]}}